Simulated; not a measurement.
{"property": "core-level binding energies and their shifts (XPS)", "surface": "bare InP(110)", "species": "XeF2 (xenon difluoride), after a reaction on the surface. It is split into Xe (with no bond to the surface), F (bonded to the surface's P) and F (bonded to the surface's In). Within the adsorbate 2 Xe–F bonds opened.", "structure_from": "r²SCAN+rVV10 in our DFT code relaxed it, after a search with a learned potential. That search was for the whole adsorbate and met this product on the way, so other products may lie lower, and the barrier to it wasn't calculated. In that functional it lies at -5.10 eV from the clean slab and the free adsorbate.", "series": ["Core levels of the products of the adsorption of fluorinating gases on bare InP(110), changing the gas", "Core levels of the products of the adsorption of XeF2 on the bare (110) faces of zinc-blende semiconductors, changing the compound"], "slab": "The slab was cut from the bulk crystal, with 5 atomic layers and a bare, relaxed back. The lowest 2 are held. Here its cell has 30 In, 30 P, Xe and 2 F in all, on 1.47 nm², which makes 0.68 of the added species per nm².", "definition": "A binding energy is the energy that takes one electron out of that atom's core shell, with the other electrons relaxed and the nuclei held, as in the main line of an X-ray photoelectron spectrum (XPS). It counts from the clean face's vacuum level, with the substrate's own lines held where they are on the clean face, as spectra are aligned in practice. A measured spectrum counts from the sample's Fermi level, and so lies several eV lower, so it's the distances between the lines here, the substrate's included, that compare with one. A shift is this line less the other, so that a positive one is a higher binding energy. Its initial-state part is the change in the depth of the shell's Kohn–Sham level without a hole, and its final-state part is the rest, which is negative where the hole is better screened. Satellites, multiplets and vibrations are left out.", "method": "Plane-wave PAW DFT in VASP 6.6.1, in r²SCAN, HSE06 and PBEsol, all on that one structure, with a cutoff of 450 eV, real-space projectors, Gaussian smearing of 0.05 eV, a shifted 2×2 mesh, and the Coulomb kernel cut off across the vacuum. The PAW files are In_d, P_GW, Xe_GW and F. Each energy is the difference of two self-consistent total energies, with and without the hole (ΔSCF). The hole is spherical and has no spin, and the rest of the core is frozen. The runs have no spin. The electron leaves the slab. Our own classical correction turns the thin slab, with a hole in every cell, into a thick solid with one hole. It treats the hole as a charge in a layered dielectric (after Komsa and Pasquarello, Phys. Rev. Lett. 110, 095505, 2013), whose permittivity is the slab's own answer to a field in r²SCAN. With a hole the bands' fillings are held, with few or no empty bands, so VASP's warnings of too few bands and of their order are expected. The energy is minimised until a step gains under 3 meV, or for at most 16 steps (twice, if those still gain over 30), in PBEsol from the ground state's orbitals, and then in each other functional from the last one's. That aims at the state which grows out of the ground state, though where the hole pulls an empty level down, electrons can drift into it. HSE06 took one point of that mesh, plus r²SCAN's change from there to the whole mesh. Charges are Bader's, from critic2, and count the hole's own. They're only a rough guide to a shift, since a hole makes its atom's basin swell, and the border between two atoms of one element moves easily. So a species' gain of Bader electrons overstates what the hole draws from the slab, most of all where its atom is bonded to the surface. A bond here is a distance within about 0.4 Å of the sum of two covalent radii.", "scale": "The calculation gives only differences, so each functional is made to match one measured line of each element, which no shift depends on: F 1s at 694.31 eV in HF gas (as given by Beach, 1985); Xe 3d5/2 at 676.7 eV in Xe gas (as given by Schippers et al., 2014); In 3d5/2 at 443.9 eV from the Fermi level in indium (as given by the X-Ray Data Booklet), with HSE06 made to match r²SCAN on InMe3 gas instead; P 2p3/2 at 137.04 eV in PH3 gas (our estimate from the 136.87 eV of Perry et al., 1974, on a later calibration). ", "known_errors": "Our lab check was on bare and ended faces of Si, Ge, diamond and SiC, small organic molecules on Si and Ge, and bare III–V faces. r²SCAN missed 31 measured shifts between two lines of one element in one sample by 0.12 eV on average, or 25% of their mean size (HSE06 by 0.12 eV and PBEsol by 0.14 eV), and by 0.6 at most, and had the right sign in 24 of the 25 of 0.2 eV or more. It missed 6 distances between lines of unlike elements by 0.17 eV on average, or 0.06% (HSE06 by 0.16 eV and PBEsol by 0.24 eV), and by 0.3 at most. In a change of those from one species or surface to another it missed by 0.23 eV, or 25% of the changes' mean size. That met our own marks. It had no case like this one, with such a species on this sort of substrate, so these values' errors may be larger. The scale of In is set in a metallic crystal, and carries over to other materials less well. On such scales r²SCAN's binding energies of gases were off from measurements by -0.1 to +0.1 eV for Sn, -1.2 to -0.3 eV for Ti, -1.1 to -0.3 eV for Cr, +0.3 to +0.4 eV for Fe and +0.2 to +0.9 eV for Co (at most 0.3%), and no other element was tested. A distance between such a line and another element's has that error too, and shifts between like compounds should be surer. On the molecules by which we chose the PAW files, r²SCAN's shifts differed on average from those of all-electron PySCF, whose whole core relaxes, by 0.03 eV for F (3%; 8 molecules; 0.01 eV in the final-state part alone), 0.04 eV for Xe (1%; 2 molecules; 0.05 eV in the final-state part alone), 0.04 eV for In (2%; 3 molecules; 0.08 eV in the final-state part alone) and 0.25 eV for P (7%; 6 molecules; 0.10 eV in the final-state part alone). In tests on a few insulators and semiconductors, a line moved by 0.03 eV on average and 0.16 at most with the holes twice as far apart, at the same coverage (21 holes, in PBEsol); by 0.03 eV on average and 0.10 at most with a thicker slab (9 holes, in PBEsol); by 0.01 eV on average and 0.08 at most with a finer k-mesh (15 holes, in PBEsol); by 0.03 eV on average and 0.13 at most with a cutoff of 600 eV and exact projectors (9 holes, in r²SCAN). Between our thin slabs of one compound, the distance of the substrate's own lines from each other varies by up to about 0.4 eV (0.7 in SrTiO₃). No shift of a surface species from a free molecule was checked against measurements, and such a one also has the error of the face's vacuum level. The lines are for this coverage, and include the field of the species in the other cells. In three PBEsol tests outside metals, a quarter of the coverage moved a line by 0.14 to 0.37 eV, or 14 to 27% of the species' change to the vacuum level. A line also depends on its structure: bonds 0.02 Å shorter moved one molecule's Hf 4f by 0.22 eV.", "substrate": {"about": "Its own lines are of a hole on one atom near the clean slab's middle, which is only 4 Å under its outermost atoms, moved by their initial-state shifts to the mean of that element's atoms there.", "binding_energy_eV": {"In 3d5/2": {"r²SCAN": 449.21, "HSE06": 449.18, "PBEsol": 449.12}, "P 2p3/2": {"r²SCAN": 133.32, "HSE06": 133.34, "PBEsol": 133.51}}, "electronic_permittivity_in_the_slab's_middle_in_r²SCAN": 10.0, "change_of_the_vacuum_level_from_the_clean_face's_in_r²SCAN_eV": 0.17}, "lines": [{"line": "F 1s", "atom": "F1", "which_is": "F, bonded to P of the surface", "atoms_like_it_with_itself": 1, "bond_lengths_ang": {"surface P": [1.62]}, "height_over_the_clean_face's_outermost_heavy_atom_ang": 0.9, "binding_energy_eV": {"r²SCAN": 690.8, "HSE06": 690.68, "PBEsol": 690.7}, "shifts": [{"from": "free XeF2's F bonded to Xe", "eV": {"r²SCAN": -0.54, "HSE06": -0.54, "PBEsol": -0.76}, "initial-state_part_in_r²SCAN_eV": 1.07, "final-state_part_in_r²SCAN_eV": -1.61}], "in_r²SCAN": {"bader_charge_without_and_with_the_hole_e": [-0.81, -0.05], "species'_gain_of_bader_electrons_with_the_hole": 0.2, "correction_for_the_hole's_images_already_included_eV": 2.08}}, {"line": "Xe 3d5/2", "atom": "Xe2", "which_is": "Xe (which has no bond to the surface)", "atoms_like_it_with_itself": 1, "height_over_the_clean_face's_outermost_heavy_atom_ang": 2.2, "binding_energy_eV": {"r²SCAN": 675.34, "HSE06": 675.29, "PBEsol": 675.24}, "shifts": [{"from": "free XeF2's Xe bonded to 2 F", "eV": {"r²SCAN": -4.28, "HSE06": -4.54, "PBEsol": -4.24}, "initial-state_part_in_r²SCAN_eV": -2.55, "final-state_part_in_r²SCAN_eV": -1.73}], "in_r²SCAN": {"bader_charge_without_and_with_the_hole_e": [0.04, 0.92], "species'_gain_of_bader_electrons_with_the_hole": 0.14, "correction_for_the_hole's_images_already_included_eV": 2.42}}, {"line": "F 1s", "atom": "F3", "which_is": "F, bonded to In of the surface", "atoms_like_it_with_itself": 1, "bond_lengths_ang": {"surface In": [1.98]}, "height_over_the_clean_face's_outermost_heavy_atom_ang": 1.3, "binding_energy_eV": {"r²SCAN": 687.49, "HSE06": 687.35, "PBEsol": 687.53}, "shifts": [{"from": "free XeF2's F bonded to Xe", "eV": {"r²SCAN": -3.85, "HSE06": -3.87, "PBEsol": -3.94}, "initial-state_part_in_r²SCAN_eV": -2.24, "final-state_part_in_r²SCAN_eV": -1.61}], "in_r²SCAN": {"bader_charge_without_and_with_the_hole_e": [-0.75, 0.0], "species'_gain_of_bader_electrons_with_the_hole": 0.24, "correction_for_the_hole's_images_already_included_eV": 2.19}}, {"line": "In 3d5/2", "atom": "In4", "which_is": "surface In bonded to 3 P, and to F of the species", "atoms_like_it_with_itself": 1, "bond_lengths_ang": {"P": [2.51, 2.55, 2.64], "species F": [1.98]}, "height_over_the_clean_face's_outermost_heavy_atom_ang": -0.3, "binding_energy_eV": {"r²SCAN": 449.02, "HSE06": 449.01, "PBEsol": 448.94}, "shifts": [{"from": "the substrate's own line", "eV": {"r²SCAN": -0.19, "HSE06": -0.17, "PBEsol": -0.18}, "initial-state_part_in_r²SCAN_eV": -0.58, "final-state_part_in_r²SCAN_eV": 0.39}], "in_r²SCAN": {"bader_charge_without_and_with_the_hole_e": [1.2, 1.4], "correction_for_the_hole's_images_already_included_eV": 1.99}}, {"line": "P 2p3/2", "atom": "P5", "which_is": "surface P bonded to 3 In, and to F of the species", "atoms_like_it_with_itself": 1, "bond_lengths_ang": {"In": [2.56, 2.57, 2.64], "species F": [1.62]}, "height_over_the_clean_face's_outermost_heavy_atom_ang": -0.4, "binding_energy_eV": {"r²SCAN": 135.25, "HSE06": 135.3, "PBEsol": 135.28}, "shifts": [{"from": "the substrate's own line", "eV": {"r²SCAN": 1.93, "HSE06": 1.96, "PBEsol": 1.77}, "initial-state_part_in_r²SCAN_eV": 1.47, "final-state_part_in_r²SCAN_eV": 0.46}], "in_r²SCAN": {"bader_charge_without_and_with_the_hole_e": [0.19, 0.13], "correction_for_the_hole's_images_already_included_eV": 1.97}}], "agreement_of_the_functionals": {"shifts_whose_sign_they_agree_on": 5, "shifts_whose_sign_they_disagree_on": 0, "their_mean_span": "0.16 eV, or 8% of the shifts' mean size"}, "clean_face's_top_atoms'_binding_energies_in_r²SCAN_eV": ["P bonded to 3 In, 0.0 Å deep: 133.15", "In bonded to 3 P, 0.7 Å deep: 449.51"], "structure": {"about": "In Å, with z along the outward normal. The atoms with lines are numbered, and the rest of the species and the slab's nearest atoms follow.", "cell_ang": [[12.486, 0.0, 0.0], [0.0, 11.772, 0.0], [0.0, 0.0, 21.0]], "atoms": ["F1 0.00 0.00 0.00", "Xe2 -1.57 -3.73 1.31", "F3 1.99 -3.54 0.40", "In4 2.37 -2.35 -1.14", "P5 0.11 -1.00 -1.28", "P 4.26 -0.71 -0.83", "P 2.16 -3.86 -3.19", "In -2.19 -2.11 -1.50", "In 0.09 0.59 -3.29"]}, "run_times": ["the ground state of a slab in VASP, in PBEsol and then r²SCAN, with its answer to a field (63 atoms): 609 s on 16 vCPUs (AMD EPYC).", "the ground state of a slab in VASP, in PBEsol and then r²SCAN and then HSE06 (63 atoms): 1,322 s on 16 vCPUs (AMD EPYC).", "a core hole of a slab in VASP, in PBEsol and then r²SCAN, 5 runs (63 atoms): 358 to 514 s each on 16 vCPUs (AMD EPYC, Intel Xeon).", "a core hole of a slab in VASP, in PBEsol and then r²SCAN and then HSE06, 5 runs (63 atoms): 874 to 1,833 s each on 16 vCPUs (AMD EPYC, Intel Xeon)."]}